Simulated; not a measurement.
{"formula": "AgCu2Se2", "space_group": "C2/c", "property": "relaxed structure and formation energy", "method": {"name": "r²SCAN", "program": "dft", "known_error": "On compounds other than oxides and halides in our tests, it missed measured formation enthalpies by 0.06 eV per atom and volumes by 1.6% on average. Its competing phases and elements may have used any of our builds. Put on one zero, their energies agreed within 0.13 meV per atom in nine of ten, but about one magnetic run in fifty ended in another state."}, "notes": ["A learned potential took the relaxation's first steps, and DFT finished it. No distortion of lower symmetry was looked for, except any that an order of spins or orbitals brings, so the crystal may be unstable against one.", "The hull is built from a list of measured and predicted phases of these elements, in the same method. Most of those were relaxed by a learned potential and then loosely by DFT, which in a few left the potential's cell as it was.", "In our tests the cohesive energies of 22 transition metals missed by 0.4 eV per atom on average, and a compound carries its elements' errors in proportion.", "The states at the Fermi level are averaged over about 0.1 eV.", "A label such as Se1 counts that element's sites, in the structure's order.", "The formation energy is relative to fcc Ag, fcc Cu and trigonal Se.", "Our list of phases has no other structure of this formula, so none was compared."], "structure": {"cell": {"a": 8.303, "b": 8.911, "c": 6.228, "beta": 122.16}, "sites": [["Ag", "4e", 0, 0.1545, 0.25], ["Cu", "8f", 0.159, 0.3436, 0.0558], ["Se", "4e", 0, 0.448, 0.25], ["Se", "4e", 0, 0.8636, 0.25]], "relaxed_in": "r²SCAN", "before_relaxation": {"source": "a calculated one from the Alexandria database", "space_group": "C2/c", "cell": {"a": 8.464, "b": 9.013, "c": 6.166, "beta": 121.84}, "sites": [["Ag", "4e", 0, 0.1566, 0.25], ["Cu", "8f", 0.1635, 0.3437, 0.0608], ["Se", "4e", 0, 0.4519, 0.25], ["Se", "4e", 0, 0.8648, 0.25]]}}, "values": {"formation_energy_eV_per_atom": -0.084, "energy_above_hull_meV_per_atom": 92, "cohesive_energy_eV_per_atom": 3.23, "band_gap_eV": 0.0, "states_at_fermi_level_per_eV_per_atom": 0.32, "unenhanced_sommerfeld_coefficient_mJ_per_K2_per_mol_of_atoms": 0.75, "density_g_per_cm3": 6.69, "volume_Å3_per_atom": 19.5, "magnetic_order": "none", "dimensions_of_bonding": 3, "is_polar": false, "nearest_neighbours_Å": {"Cu–Se": 2.4, "Ag–Se": 2.59}, "neighbours": {"Ag": "4 Se (1 at 2.59, 1 at 2.61 and 2 at 3.12 Å) and 2 Cu at 2.78 Å [2 more Se at 3.74 Å]", "Cu": "4 Se at 2.40 to 2.48 Å, 1 Cu at 2.58 Å and 1 Ag at 2.78 Å [CuSe₄, with angles of 83 to 122°]", "Se1": "4 Cu (2 at 2.40 and 2 at 2.48 Å) and 1 Ag at 2.61 Å", "Se2": "4 Cu (2 at 2.42 and 2 at 2.47 Å) and 3 Ag (1 at 2.59 and 2 at 3.12 Å)"}, "lowest_mixture_of_other_formulas": [{"formula": "Cu3Se2", "space_group": "P-42_1m", "share_of_atoms": 0.5, "formation_energy_eV_per_atom": -0.191, "structure_is_from": "the Materials Project"}, {"formula": "Ag2Se", "space_group": "P2_12_12_1", "share_of_atoms": 0.3, "formation_energy_eV_per_atom": -0.132, "structure_is_from": "the Materials Project"}, {"formula": "CuSe", "space_group": "P-3m1", "share_of_atoms": 0.2, "formation_energy_eV_per_atom": -0.203, "structure_is_from": "our own calculations"}], "energy_above_that_mixture_meV_per_atom": 92}, "notes_on_the_results": {"notes": ["Through its 4 Se, Ag shares edges with 2 Ag and 2 Cu, and corners with 2 Ag (Ag–Se–Ag 174°) and 12 Cu. Through its 4 Se, Cu shares edges with 1 Ag and 3 Cu, and corners with 6 Ag and 6 Cu (Cu–Se–Cu 109 to 172°).", "No lower state came from starting with parallel spins."]}, "run_times": {"relaxation_and_ground_state": ["The learned potential PET-MAD, first guess at the structure, which DFT may not use (10 atoms): 11 s on 4 vCPUs (Intel Xeon).", "r²SCAN single point, 2 runs (10 atoms): 19 s (175 k-points, light settings) and 20 s (48 k-points, spin-polarised) on 4 vCPUs (Intel Xeon).", "r²SCAN single point, 3 runs (10 atoms): from 5 s (175 k-points, spin-polarised, light settings) to 23 s (441 k-points) on 16 vCPUs, summing to 38 s.", "r²SCAN relaxation (10 atoms, 192 k-points, 9 steps): 44 s on 16 vCPUs (Intel Xeon).", "r²SCAN single point with band energies (10 atoms, 252 k-points, bands at 334 k-points): 40 s on 16 vCPUs (Intel Xeon).", "Together these used 36 vCPU-minutes."]}}